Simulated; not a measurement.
{"material": "A free film of rutile (P4₂/mnm) TiO2 with (001) faces, 10 layers of cations thick, in a 2×2 cell, at its crystal's own lattice, with 3 × (O added as a peroxide) on each face of the cell", "series": ["A free film of rutile (P4₂/mnm) TiO2 with (001) faces, 10 layers of cations thick, in a 2×2 cell, at its crystal's own lattice, with both faces ended alike. What changes is the ending."], "method": "Plane-wave PAW DFT in VASP 6.6.1, with static nuclei and a 600 eV cutoff, on a neutral periodic film of Ti40O86 with 14 Å of vacuum and a dipole correction. It was cut from the crystal's r²SCAN+rVV10 structure (indexed on a cell of 4.584, 4.584 and 2.951 Å at 90.0°, 90.0° and 90.0°), with a face of 9.168 × 9.168 Å at 90.0°. Energies are on a 1×1 k-mesh that is shifted off Γ. Levels are on a 2×2 one with Γ, which can miss a band's edge, and so are HSE06's energies, as differences from r²SCAN+rVV10's. One-shot HSE06 is HSE06's energy and levels on r²SCAN+rVV10's orbitals, without self-consistency. There is no vibrational energy, substrate or electrode. The learned potential PET-MAD, with an electrostatic term of ours, relaxed 524 arrangements of a face on 1 cut of the crystal, with the inside held, and then 48 whole films. With its steps, r²SCAN+rVV10 relaxed 4 structures, and this is the lowest that keeps the phase. The others ended +0.04, +0.15 and +0.31 eV from it. No larger cell was searched, and no other phase unless the film fell into it. Its cations were cut only as they can be in the face's smallest cell. Every atom was free, with no symmetry. The other functionals' values are single points on that structure and on its crystal's. By our own marks, a film keeps its phase if at most a twentieth of its middle layers' bonds break, as few are new, and as vectors they lie within 0.35 Å of the crystal's on average. A bond that moves by over 1.2 Å counts as broken.", "known_errors": ["We have no measured energy for this sort of ending.", "The crystals' ionisation energies in HSE06, one-shot or self-consistent, against 9 from photoemission on oxides and GaN: 7% off on average (our mark is 10%), and 3 are too large in size; the changes between them are 71% off (mark 50%), and 24 of 27 go the right way. This missed our marks.", "A search with twice the effort, from another seed, found a lower form, by over 0.02 J/m², in 3 of 34 films with an ending or moved ions that keep their phase. The largest gain was 0.09 J/m², or 8% of their mean surface energy.", "The records give the forms so found, but a film with no such start may have missed as much.", "In PBEsol, Quantum ESPRESSO's energies for each area differ from VASP's by 1.1% on average, in 82 of our bare films.", "On average over the 83 of our bare TiO2 films that had both, one-shot HSE06 differs from self-consistent HSE06 by 1.2% in the energy for each area, -0.04 eV (-0.4%) in the ionisation energy and +0.40 eV (+10.1%) in the gap.", "All these functionals put the anatase, brookite and α-PbO₂-type crystals under rutile, but calorimetry has the first two 27 and 7 meV per cation over it (Ranade et al., 2002), so comparisons of TiO2's phases are biased against rutile."], "thickness_at_the_crystal's_density_nm": 1.48, "r²SCAN+rVV10_phase": "Of the 144 bonds that its middle has as cut, it has broken 0, and it has made 0 new. As vectors they lie 0.16 Å from the crystal's. The coordination there is 5.7. So it keeps its phase.", "energies": {"about": "The film's energy over that of its crystal and the gases, for the area of its two faces, so it's their mean. The cell takes up 3 O2, as free molecules at 0 K.", "surface_energy_J_per_m2": {"r²SCAN+rVV10": 1.835, "r²SCAN": 1.656, "PBEsol": 1.434, "LDA": 1.542, "one-shot HSE06": 1.596, "spread_as_percent_of_the_main_value": 22}, "the_compound's_usual_phase": "rutile (P4₂/mnm)", "the_film's_energy_over_that_phase's_crystal_and_the_gases_meV_per_cation": {"r²SCAN+rVV10": 481.3, "r²SCAN": 434.3, "PBEsol": 376.1, "LDA": 404.5, "one-shot HSE06": 418.7}, "coverage": "3.57 × (O added as a peroxide) per nm²", "energy_of_the_change_from_the_bare_film_eV": {"for": "each (O added as a peroxide)", "r²SCAN+rVV10": 0.289, "r²SCAN": 0.387, "PBEsol": 0.212, "LDA": -0.08, "one-shot HSE06": 0.491, "methods_agree_on_the_sign": "no"}}, "r²SCAN+rVV10_stress": {"about": "The film's stress beyond its crystal's, as the mean of its two faces. It's positive where a face would shrink, and x is along the cell's first axis.", "surface_stress_N_per_m": {"xx": -0.15, "yy": 0.27, "xy": -0.06}}, "levels_eV": {"the_top's_vacuum_over_the_bottom's": {"r²SCAN+rVV10": -0.01, "r²SCAN": -0.01, "PBEsol": -0.01, "LDA": -0.01}, "about_the_edges": "Against the vacuum beside each face. The film's own edges are its last filled and first empty levels, wherever in the film they lie. The crystal's edges are those of the bulk, placed by the mean potential at the middle layers' cations, so they leave out surface states and confinement.", "the_film's_own_edges": {"r²SCAN+rVV10": {"top": {"ionisation_energy": 6.85, "electron_affinity": 4.7}, "bottom": {"ionisation_energy": 6.88, "electron_affinity": 4.73}, "gap": 2.15}, "one-shot HSE06": {"top": {"ionisation_energy": 7.65, "electron_affinity": 3.81}, "bottom": {"ionisation_energy": 7.68, "electron_affinity": 3.84}, "gap": 3.84}}, "the_crystal's_edges": {"r²SCAN+rVV10": {"top": {"ionisation_energy": 7.04, "electron_affinity": 4.83}, "bottom": {"ionisation_energy": 7.07, "electron_affinity": 4.86}, "gap": 2.22}, "one-shot HSE06": {"top": {"ionisation_energy": 7.73, "electron_affinity": 3.91}, "bottom": {"ionisation_energy": 7.75, "electron_affinity": 3.93}, "gap": 3.82}}, "change_in_the_crystal's_ionisation_energy_from_the_bare_film_as_the_faces'_mean": {"r²SCAN+rVV10": 1.1, "one-shot HSE06": 1.1, "methods_agree_on_the_sign": "yes"}}, "r²SCAN+rVV10_structure": {"about": "Coordinations are Hoppe's effective ones, with their weighted bond lengths. An anion's charge is Bader's, with its hydrogens'. A face's anions are those down to 1.2 Å under its outer layer of cations.", "space_group_within_0.05_A": "P1", "its_cut_leaves_two_like_faces": true, "the_crystal": {"coordination": 6.0, "bond_A": 1.954, "bader_charge_e": 2.37, "anions": ["16 O on 3 cations at 1.95 Å, -1.18 e"]}, "layers_of_cations_from_the_top": {"coordination": [4.6, 5.0, 5.5, 5.7, 5.7, 5.7, 5.7, 5.5, 5.0, 4.6], "bond_A": [1.863, 1.928, 1.935, 1.944, 1.944, 1.944, 1.943, 1.935, 1.928, 1.863], "bader_charge_e": [2.23, 2.32, 2.34, 2.35, 2.36, 2.35, 2.35, 2.34, 2.32, 2.23]}, "spacings_between_them_A": [1.053, 1.846, 1.192, 1.75, 1.225, 1.75, 1.191, 1.848, 1.05], "their_changes_from_the_crystal's_percent": [-28.6, 25.1, -19.2, 18.6, -17.0, 18.6, -19.3, 25.2, -28.8], "each_face's_anions_and_any_foreign_ones_inside": {"top": ["5 O on 2 cations at 1.84 Å, -1.09 e", "3 O of a peroxide on 1 cation at 1.87 Å, -0.52 e", "3 O of a peroxide on 2 cations at 2.03 Å, -0.66 e"], "bottom": ["5 O on 2 cations at 1.84 Å, -1.09 e", "3 O of a peroxide on 1 cation at 1.87 Å, -0.52 e", "3 O of a peroxide on 2 cations at 2.03 Å, -0.66 e"]}, "cell_A": [[9.168, 0.0, 0.0], [0.0, 9.168, 0.0], [0.0, 0.0, 29.3]], "fractional_positions": {"O": "0.8060 0.1004 0.7605; 0.3061 0.0905 0.7599; 0.8080 0.5901 0.7597; 0.3887 0.6061 0.7295; 0.5934 0.8817 0.7288; 0.5943 0.3880 0.7286; 0.9231 0.1320 0.7285; 0.1041 0.3921 0.7285; 0.4223 0.1290 0.7284; 0.0956 0.8812 0.7283; 0.9237 0.6293 0.7281; 0.8415 0.8524 0.6773; 0.8437 0.3556 0.6772; 0.3435 0.8533 0.6767; 0.6513 0.6403 0.6766; 0.6538 0.1424 0.6763; 0.3426 0.3482 0.6761; 0.1516 0.1405 0.6758; 0.1512 0.6454 0.6742; 0.5945 0.8979 0.6281; 0.0941 0.8987 0.6276; 0.0948 0.3983 0.6275; 0.5944 0.3972 0.6273; 0.4005 0.6012 0.6271; 0.4022 0.0984 0.6268; 0.9006 0.1009 0.6268; 0.9027 0.6000 0.6264; 0.6519 0.6514 0.5760; 0.1517 0.1518 0.5758; 0.8458 0.8493 0.5758; 0.6516 0.1508 0.5758; 0.8464 0.3496 0.5755; 0.3463 0.3495 0.5755; 0.3463 0.8499 0.5748; 0.1507 0.6503 0.5747; 0.4013 0.0986 0.5263; 0.5968 0.9007 0.5261; 0.5969 0.4015 0.5260; 0.9011 0.0987 0.5259; 0.9006 0.5980 0.5259; 0.4008 0.5992 0.5258; 0.0960 0.4012 0.5256; 0.0967 0.9010 0.5255; 0.8465 0.8477 0.4749; 0.3459 0.3481 0.4749; 0.6508 0.1502 0.4745; 0.1509 0.1512 0.4745; 0.6516 0.6511 0.4745; 0.8468 0.3482 0.4742; 0.3472 0.8491 0.4741; 0.1506 0.6507 0.4739; 0.4014 0.0993 0.4255; 0.5968 0.9001 0.4254; 0.5966 0.3995 0.4250; 0.0961 0.4001 0.4247; 0.4018 0.5982 0.4247; 0.0960 0.8999 0.4247; 0.9013 0.0978 0.4244; 0.9019 0.5985 0.4244; 0.1528 0.1497 0.3741; 0.6525 0.6514 0.3740; 0.1508 0.6483 0.3732; 0.6504 0.1485 0.3730; 0.3449 0.3511 0.3730; 0.8449 0.3521 0.3728; 0.8446 0.8515 0.3726; 0.3443 0.8512 0.3724; 0.4010 0.1038 0.3259; 0.4011 0.6090 0.3245; 0.5933 0.4014 0.3245; 0.9014 0.1099 0.3239; 0.9035 0.6063 0.3239; 0.5931 0.8961 0.3235; 0.0916 0.8968 0.3231; 0.0932 0.3935 0.3229; 0.1737 0.1208 0.2724; 0.6723 0.6215 0.2722; 0.3541 0.3578 0.2720; 0.8436 0.8681 0.2719; 0.3456 0.8679 0.2717; 0.1718 0.6181 0.2716; 0.8429 0.3616 0.2711; 0.6388 0.1430 0.2707; 0.0581 0.1595 0.2407; 0.5562 0.6586 0.2406; 0.0544 0.6483 0.2395", "Ti": "0.7370 0.2470 0.7218; 0.7384 0.7385 0.7215; 0.2372 0.2383 0.7211; 0.2460 0.7438 0.7172; 0.4907 0.4939 0.6881; 0.0058 0.9777 0.6836; 0.5137 0.9822 0.6832; 0.0076 0.4788 0.6828; 0.2581 0.2497 0.6224; 0.7565 0.7474 0.6220; 0.7497 0.2532 0.6219; 0.2500 0.7473 0.6195; 0.5010 0.5012 0.5819; 0.9964 0.0080 0.5808; 0.4989 0.0034 0.5805; 0.9972 0.5003 0.5799; 0.2454 0.2497 0.5219; 0.7468 0.7501 0.5218; 0.7458 0.2504 0.5205; 0.2489 0.7523 0.5200; 0.4986 0.9995 0.4797; 0.4950 0.4994 0.4795; 0.9976 0.9969 0.4791; 0.9966 0.4997 0.4787; 0.2474 0.2492 0.4207; 0.7486 0.7462 0.4206; 0.2482 0.7421 0.4188; 0.7519 0.2488 0.4181; 0.5014 0.0022 0.3805; 0.0061 0.0024 0.3787; 0.5087 0.5000 0.3785; 0.0002 0.4969 0.3780; 0.2582 0.2709 0.3177; 0.7641 0.7676 0.3175; 0.2551 0.7713 0.3161; 0.7404 0.2557 0.3120; 0.4956 0.0055 0.2829; 0.4879 0.5111 0.2795; 0.9885 0.0113 0.2791; 0.9863 0.5015 0.2784"}}, "notes_on_the_results": {"doubts": ["A triplet of the film was tried, and didn't converge."]}, "run_times": ["a search of the faces with the learned potential PET-MAD, 5 runs (30 to 126 atoms): 91 to 557 s each on 16 vCPUs (Intel Xeon).", "relaxations with the learned potential PET-MAD (126 atoms): 30 s on 8 vCPUs (Intel Xeon).", "a film's PBEsol single point in Quantum ESPRESSO (30 atoms): 217 s on 16 vCPUs (AMD EPYC).", "a crystal's PBEsol single point in Quantum ESPRESSO (6 atoms): 32 s on 8 vCPUs (AMD EPYC)."]}